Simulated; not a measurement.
{"formula": "CaPdP2O7", "space_group": "Imma", "property": "effective masses", "method": {"name": "r²SCAN without spin–orbit coupling or phonons, as the bare bands' conductivity masses, averaged over each edge's carriers at 300 K", "program": "The DFT code and BoltzTraP2 26.3.1"}, "notes": ["A carrier's mass is the harmonic mean over directions.", "The distance to the next band is the least at one k-point, among the states within 0.1 eV of the edge.", "Values are capped at 50 mₑ. A heavier mass is only rough, and the interpolation's noise can make it far too light.", "Coordinates of k are in the reciprocal axes of the conventional cell."], "caution": "Some of these results are doubtful; see the notes after them.", "values": {"electron_mass_mₑ": 4.7, "electron_masses_by_direction_mₑ": {"along a": 3.1, "along c": 3.2, "along b": "over 50"}, "electron_density_of_states_mass_mₑ": 6.6, "effective_density_of_conduction_states_at_300_K_per_cm3": 4.3e+20, "conduction_bottom_at": "zone-boundary point k = (0, 0.5, 0.5)", "distance_to_the_next_conduction_band_eV": 0.21, "hole_mass_mₑ": 0.94, "hole_masses_by_direction_mₑ": {"along a": 0.31, "along c": "over 50", "along b": "over 50"}, "hole_density_of_states_mass_mₑ": 5.7, "effective_density_of_valence_states_at_300_K_per_cm3": 3.4e+20, "valence_top_at": "zone-boundary point k = (0, 1, 0)", "distance_to_the_next_valence_band_eV": 1.13}, "structure": {"cell": {"a": 5.873, "b": 12.964, "c": 7.26}, "sites": [["Ca", "4a", 0, 0, 0], ["Pd", "4c", 0.25, 0.25, 0.25], ["P", "8h", 0, 0.1398, 0.5616], ["O", "4e", 0, 0.25, 0.6632], ["O", "8h", 0, 0.0574, 0.703], ["O", "16j", 0.2192, 0.1374, 0.4434]], "relaxed_in": "r²SCAN", "starting_structure": "a calculated one from the Materials Project"}, "ground_state": {"method": "r²SCAN", "program": "dft", "energy_above_hull_meV_per_atom": 0, "magnetic_order": "none"}, "notes_on_the_results": {"notes": ["Electrons, whose edge lies at the zone-boundary point k = (0, 0.5, 0.5): 3.15 mₑ along a, 3.20 along c and 99 along b, with a harmonic mean of 4.69. Their density-of-states mass, with all bands and valleys, is 6.64 mₑ. At the edge's own wavevector, the next band lies 0.41 eV higher. Among the states within 0.1 eV of the edge, that vertical distance falls to about 0.21 eV.", "Holes, whose edge lies at the zone-boundary point k = (0, 1, 0): 0.31 mₑ along a, 250 along c and 390 along b, with a harmonic mean of 0.94. Their density-of-states mass, with all bands and valleys, is 5.67 mₑ. At the edge's own wavevector, the next band lies 1.27 eV lower. Among the states within 0.1 eV of the edge, that vertical distance falls to about 1.13 eV.", "The gap of these bands, 0.76 eV, is well under HSE06's with spin–orbit coupling, 2.37, so their edges may be other states than the real ones, or have other shapes.", "The remaining notes are on the crystal's structure and ground state.", "The crystal's relaxation began in space group Pnma with 44 atoms in the primitive cell, and ended within 0.03 Å of the higher symmetry of space group Imma.", "In our tests on compounds of Rh, Ir, Pd, Pt or Au with oxygen or a halogen, so narrow a gap in r²SCAN was typically 45 to 65% narrower than HSE06's, which may itself be too wide."], "on_the_method": {"known_error": "We have no test on bands as narrow as its electrons', whose masses depend strongly on the functional, and whose real carriers often hop as small polarons."}}, "run_times": {"this_property": ["r²SCAN single point with band energies, 6 runs (22 atoms, 96 k-points): from 11 s (bands at 48 k-points) to 34 s (bands at 320 k-points) on 16 vCPUs (AMD EPYC), summing to 2.4 min.", "r²SCAN single point with band energies (22 atoms, 96 k-points, bands at 1 k-point): 18 s on 4 vCPUs (AMD EPYC).", "BoltzTraP2, band interpolation and Boltzmann transport (22 atoms, 3 bands, 733 irreducible k-points): 22 s on 4 vCPUs (AMD EPYC).", "Together these used 40 vCPU-minutes."]}}